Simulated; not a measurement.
{"formula": "Rb2Zn2AsP", "space_group": "P-6m2", "property": "Bader charges", "method": {"name": "r²SCAN+rVV10, with Bader's analysis of the density", "program": "our DFT code", "known_error": "In our tests on over 100 crystals, our DFT code's and VASP's mean charges of an element differed by 0.01 e in the median, and by about 0.3 e at most, in perchlorates, where our DFT code's match a calculation with all the electrons."}, "notes": ["Sites are numbered by element in the order of the structure's list, and are given only where an element's atoms differ by 0.05 e or more.", "A Bader charge is not an oxidation state: in a salt it's usually smaller, and in an alloy it also counts how the atoms share the space.", "Our own script averages the atoms' charges, and gives any maximum of the density on a bond between two like atoms of a non-metal or metalloid to those atoms."], "caution": "The crystal's structure or ground state is in some doubt; see the notes after the results.", "structure": {"cell": {"a": 4.144, "c": 10.777}, "sites": [["Rb", "2g", 0, 0, 0.2472], ["Zn", "1c", "1/3", "2/3", 0], ["Zn", "1f", "2/3", "1/3", 0.5], ["As", "1d", "1/3", "2/3", 0.5], ["P", "1e", "2/3", "1/3", 0]], "relaxed_in": "r²SCAN+rVV10", "starting_structure": "a calculated one from the Open Quantum Materials Database"}, "values": {"mean_charges_e": {"Rb": 0.75, "Zn": 0.41, "As": -1.1, "P": -1.2}, "charges_of_unlike_sites_e": {"Zn1": 0.45, "Zn2": 0.36}, "mean_basin_volumes_Å3": {"Rb": 28.0, "Zn": 19.0, "As": 33.8, "P": 32.6}}, "ground_state": {"method": "r²SCAN+rVV10", "program": "our DFT code", "energy_above_hull_meV_per_atom": 7, "magnetic_order": "none"}, "notes_on_the_results": {"notes": ["The remaining notes are on the crystal's structure and ground state.", "At its size, the gap in r²SCAN+rVV10 is typically 20 to 40% too narrow, by our tests, and can be under half the real one."]}, "run_times": {"this_property": ["Our DFT code, r²SCAN+rVV10 single point with Bader charges (6 atoms, 324 k-points): 27 s on 4 vCPUs (Intel Xeon)."]}}